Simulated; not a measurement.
{"formula": "GdThAu2", "space_group": "Pmn2_1", "property": "Mössbauer parameters", "of": {"nucleus": "155Gd"}, "method": {"name": "r²SCAN", "program": "dft", "known_error": "In our tests its isomer shifts missed 17 measured ones by 0.02 mm/s on average, of a range of 0.7."}, "notes": ["The parameters are for atoms at rest. Velocities are for the γ ray of 86.5 keV. The coupling is eQVzz, for the ground level's tabulated quadrupole moment Q of +1270 mb (Stone, IAEA, INDC(NDS)-0833, 2021).", "The isomer shift is against a source in SmPd₃, from the density at the nucleus by a straight line that is fitted to the measured shifts of 17 sites. Thirteen of those sites are in closely related silicides, and none is in an oxide. In our tests on three metals, Vzz was 0.4 to 1.6 times the measured one.", "Spin–orbit coupling is left out, which can move the gradients at and beside Gd, Th and Au. In our tests it moved some heavy elements' by next to nothing, and Bi's in Bi₂Se₃ by over half.", "The gradients are those of the magnetic state, whose order, uneven filling of the orbitals or slight distortion can give a site a gradient or an asymmetry that the structure's symmetry forbids.", "The remaining notes are on the crystal's structure and ground state.", "r²SCAN can choose the wrong magnetic order in a metal."], "caution": "The crystal's structure or ground state is in some doubt; see the notes after the results.", "values": {"sites": {"Gd": {"isomer_shift_mm_per_s": 0.26, "quadrupole_coupling_mm_per_s": 3.3, "Vzz_1e21_V_per_m2": 7.5, "asymmetry": 0.42, "Vzz_axis": "at 61° to its shortest bond (to Au)"}}}, "structure": {"cell": {"a": 4.66, "b": 7.391, "c": 5.903}, "sites": [["Gd", "2a", 0, 0.0671, 0], ["Th", "2a", 0, 0.5741, 0.2096], ["Au", "2a", 0, 0.2008, 0.5051], ["Au", "2a", 0, 0.709, 0.6978]], "relaxed_in": "r²SCAN", "starting_structure": "a guess, made by putting other elements into another crystal's structure, and relaxing or resizing it with learned potentials"}, "ground_state": {"method": "r²SCAN", "program": "dft", "energy_above_hull_meV_per_atom": 4, "magnetic_order": "antiferromagnetic", "kind_of_order_is_decided_in_this_method": false}, "notes_on_the_results": {"notes": ["No hyperfine field is given, since in our tests at Eu and Gd its contact part was 3 to 8 times the whole measured field.", "The remaining notes are on the crystal's structure and ground state.", "The magnetic order is undecided, since the lowest states are too close to rank with confidence."]}, "run_times": {"this_property": ["r²SCAN single point with electric field gradients, 2 runs (16 atoms, spin-polarised): 3.3 min (240 k-points) and 5.2 min (480 k-points) on 16 vCPUs (Intel Xeon)."]}}